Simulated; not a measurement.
{"formula": "ScPt7Ge2", "space_group": "I4/mmm", "property": "optical response and colour of a metal", "method": {"name": "r²SCAN", "program": "dft", "known_error": "In our tests on 21 metals, its reflectance near 633 nm missed the measured one by 4 percentage points in the median, but by 19 to 28 in copper, TiN and AuAl₂, and in an earlier test by 38 in VN."}, "notes": ["The spectrum is that of independent particles, without local fields or spin–orbit coupling. The free electrons' damping isn't calculated, but taken as 0.1 eV. The transitions between bands are smeared by 0.1 eV, and their lifetimes, which would smooth peaks and dips, are left out.", "A reflectance is a flat surface's at normal incidence, and the colour is that of its mirror reflection in daylight. They and ε are means over polarisations. The film is free-standing and has that mean ε, and the sunlight is AM1.5G. The sphere is far smaller than the wavelength, and a value for a range is a mean over photon energy.", "The lowest plasmon is taken as the first energy at which ε₁ rises through zero with an ε₂ under 2, or under 5 if that zero is sharp. The strongest peak of energy loss can lie far higher. Over 8 eV ε₁ often grazes zero, so the plasmon can be many eV wide, and another zero could have counted. Its energy hasn't been tested against measurement."], "structure": {"cell": {"a": 4.015, "c": 20.166}, "sites": [["Sc", "2a", 0, 0, 0], ["Pt", "2b", 0, 0, 0.5], ["Pt", "4d", 0, 0.5, 0.25], ["Pt", "8g", 0, 0.5, 0.0992], ["Ge", "4e", 0, 0, 0.3265]], "relaxed_in": "r²SCAN", "starting_structure": "a calculated one from the Alexandria database"}, "values": {"unscreened_plasma_energy_of_free_electrons_eV": 4.07, "least_unscreened_plasma_energy_over_polarisations_eV": 3.52, "polarisation_of_plasmon_and_onset": "across c", "lowest_plasmon_eV": 19.41, "interband_onset_eV": null, "reflectance_percent": {"450 nm": 60, "550 nm": 58, "633 nm": 57, "650 nm": 57}, "permittivity_at_633_nm": {"ε1": 6.2, "ε2": 30}, "interband_ε2": {"0.5 eV": 61, "0.75 eV": 43, "1 eV": 24, "1.25 eV": 22, "1.5 eV": 25, "2 eV": 29, "3 eV": 17, "5 eV": 9.0}, "colour_CIELAB": {"L*": 81, "a*": 0, "b*": -2, "C*": 2}, "sunlight_absorbed_by_an_opaque_piece_percent": 42, "daylight_through_a_10_nm_film_percent": 15, "width_of_hyperbolic_range_eV": 0.0, "absorption_of_a_small_sphere_in_water_um2_per_um3": {"400 to 700 nm": 11, "700 to 1350 nm": 4.7}, "mean_interband_ε2_from_800_to_2500_nm": 32}, "ground_state": {"method": "r²SCAN", "program": "dft", "energy_above_hull_meV_per_atom": 14, "magnetic_order": "none"}, "notes_on_the_results": {"notes": ["The free electrons' plasma energy is 4.07 eV (4.3 across c and 3.5 along c). The plasmon is given for light polarised across c, where the crystal conducts best. That polarisation's ε₁ first rises through zero at 1.11 eV, but with an ε₂ of 23 that is too damped to count as a plasmon. The lowest zero that is sharp, or has little loss, is the plasmon at 19.41 eV.", "Up to 8 eV, the mean ε₂ of the transitions between bands has a local peak of 29 at 2.0 eV. For light polarised across c, the ε₂ of the transitions between bands is already over 1 at 0.3 eV, the lowest energy that is looked at, so no onset is given. A clear window, in which it stays under 1 just above the plasmon, is looked for only where the plasmon lies under 5 eV.", "At 633 nm, depending on the polarisation, it reflects 55% across c and 60% along c, a contrast of 5 points.", "The absorption of a small sphere of it in water has no strong, clear peak between 0.5 and 5 eV, but rises to 57 μm² per μm³ by 5 eV. The sphere's plasmon needs ε₁ near −3.5 and a small ε₂.", "From 4.38 eV to 5.07 eV, ε₁ is negative for one polarisation and positive for another, and that is the widest of several such stretches. But to count as hyperbolic it has to be larger in size than ε₂ in both, and no such range is 0.05 eV wide. Within that stretch it comes nearest at 4.88 eV, where ε is −2.1 + 8.3i across c and 1.7 + 9.0i along c."]}, "run_times": {"this_property": ["r²SCAN single point with independent-particle optics (10 atoms, 512 k-points, 173 bands, k·p interpolation between the k-points): 2.3 min on 4 vCPUs (AMD EPYC)."]}}